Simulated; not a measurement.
{"property": "capture of carriers at a defect's level", "host": "α-quartz SiO₂", "formula": "SiO2", "space_group": "P3_221", "defect": "C on a site of O next to N on a site of O", "symbol": "C_O–N_O", "level": "(+2/+1)", "method": "Every value is calculated by DFT, and not measured, in our plane-wave PAW DFT code. Each is under its method's name: the screened hybrid HSE06; DD-r²SCAN, which is r²SCAN with a share of 1/ε∞ = 0.417 of unscreened exact exchange; the middle-range hybrid HISS; or plain r²SCAN, whose gap is too narrow. The cell has 144 sites, on r²SCAN's lattice, with one mean-value k-point and smooth cutoffs centred on 510 eV (HSE06 and HISS) and 540 eV (DD-r²SCAN and r²SCAN). Each charge's start came from a search of many sites, shapes and spins in r²SCAN and HSE06, on an earlier build. HSE06 relaxed those starts. To find two states that a downhill path joins, one charge's structure is then given the other charge and relaxed. Each method relaxed both states at those spins, and followed each along the line through the minima, with closed shells kept unpolarised. Lower electronic states were searched for at both minima's structures, and not at the other points. The points take a looser SCF tolerance than the default, which moved a test's energy by under 0.2 meV. Where the carrier leaves its orbital on the defect, the difference of the two curves is extended as a straight line. Levels have Kumagai and Oba's correction (Phys. Rev. B 89, 195205), and count from that method's own band edges. The ions beyond the cell are added, as a second vibration that a point charge displaces, to the relaxation energies, Huang–Rhys factors, light, barriers and cross-sections. Cross-sections follow Alkauskas, Yan and Van de Walle (Phys. Rev. B 90, 075202), on each method's anharmonic curves. All take HSE06's electron–phonon coupling with the bands within 26 meV of the edge, uncorrected for the cell's charge, and a point charge's Sommerfeld factor at HSE06's harmonic mean mass. That analysis is by our own code. There is no spin–orbit coupling, dispersion term, vibrational entropy or narrowing of the gap by vibrations.", "lab_check": {"result": "This kind missed most of the marks that were set before it was compared with measurements. Only its levels passed. The figures are HSE06's, mostly for Si, Ge and GaN, and no gate oxide or silicon nitride was checked.", "levels": "Passed in HSE06 and DD-r²SCAN, and missed in the other two. 55 of 57 were found, and missed by 0.13 eV on average (10% of the gap), and by up to 0.67. DD-r²SCAN's missed by 0.13, HISS's by 0.18 and r²SCAN's by 0.28. Differences within a host missed by 0.14 eV, which is 90% of their mean size, though those over 0.2 eV had the right sign in 93% of pairs. The only three in oxides (Ga₂O₃ and ZnO) were all about 0.4 eV too shallow (34 to 71% of their depth). HSE06's gaps of GaN and AlN are 8% too narrow, and the other hybrids' 5 to 16% too wide. Oxides' gaps may be further off.", "relaxation_energies": "Missed. 20 were too large by 0.17 eV on average (53% of the measured mean), as an offset and not a factor, and the other hybrids' were larger still. In GaN about 0.07 eV of that comes from how the measured ones are defined. Changes within a host were good to 28%, and those over 0.1 eV had the right sign in 96% of pairs. Ten phonon energies were 37% too low, largely as they leave out the ions beyond the cell.", "light": "Missed. All 16 energies were too low, by 0.45 eV on average (17%; DD-r²SCAN's missed by 12% and HISS's by 11%) and by up to 1.3 in ZnO, though changes over 0.2 eV within a host all had the right sign. Ten widths in GaN were within 11% on average, but their order was unreliable.", "cross_sections": "Missed badly. 30 of 44 got a value. The 16 that release under three times their relaxation energy were off by a median factor of 10, and by up to 10⁵. The other 14 were off by a median factor of about 6,000, and by up to 10¹⁰ or more, nearly all too low, as were all 7 at attractive centres.", "barriers": "Missed. The cross-sections' own had a value for only 11, which missed by 0.02 eV on average, or as much as their size. Of the 16 classical barriers on the curves, 8 were under 0.1 eV, and the rest were 0.12 to 2.3 eV. So a high barrier or a small cross-section here doesn't show that the real capture is slow."}, "known_error": "A random sample, of 69 levels of 25 defects, was repeated in HSE06 in a cell about twice as large, at one k-point. In gaps over 2 eV the levels moved by 0.3% of the gap on average, the relaxation energies by 1.5% of their mean and the barriers by 5% of theirs. In narrower gaps those were 1.3%, 7% and 27%, the last mostly in a few cases. Cross-sections typically moved under twofold, but at worst by over 10⁵ (in Ge). By the later, fuller set of those repeats, about one in nine distances between the minima, and one in seven Huang–Rhys factors, moved by 10% or more. Searching 26 crossings in all coordinates changed their barriers by about 20% of their mean, and lowered 5 by over 0.1 eV. In a small cell, VASP's HSE06 repeated 172 sums of the two relaxation energies to 0.3% of their mean in the wider gaps, and to 0.5% in the narrower. In one more it ended in another electronic state, and was 55% higher. A barrier that rests on an extended curve is rough. Searching 61 defects again, with three times the random moves, found a lower state at 7 of their 183 stable charges (4%).", "definitions": "Q is the mass-weighted distance along the straight line from the higher charge's minimum (x = 0) to the lower's (x = 1). A charge's relaxation energy is its energy at the other's structure above its own minimum. Its phonon energy is from the cell's curvature along Q about that minimum, and its Huang–Rhys factor counts the phonons in its relaxation. A barrier on the curves is the least classical energy at which the two states meet, with the carrier at its band's edge. Tunnelling or a crossing off the line can make a real activation energy far lower, and a repulsive centre's field adds to it. Marcus's is (released − λ)²/4λ, for the mean relaxation energy λ, where the two are within twofold. A capture is inverted if it releases more than the final charge's relaxation energy. Light's energies are vertical ones, between the level and that band's edge. They're given where they lie in the gap and both charges keep the carrier on the defect, and don't show that it glows. A width is at half height, for a Gaussian. It takes one vibration along the line for all those in the cell, and so is narrower than they would give wherever soft and stiff ones both take part. A cross-section is for direct capture by many phonons alone, into one final structure, and is the coefficient over √(3kT/m), with the density-of-states mass. It leaves out capture through excited or hydrogen-like states, other vibrations, Auger capture and light, so a real one can be far larger. The carrier is taken to be in its band, though many oxides trap holes by themselves. A host's atom between the sites, with an empty site beside it, has sometimes just swung aside by about 1 Å, with its bonds whole. A small v is a vacancy.", "notes_with_values_in_HSE06_unless_they_name_another_method": ["Some of these results are doubtful; see the notes after them."], "band_gap_eV": {"HSE06": 7.82, "DD-r²SCAN": 10.58, "HISS": 8.97, "r²SCAN": 6.61}, "level_above_valence_band_eV": {"HSE06": 0.22, "DD-r²SCAN": 1.84, "HISS": 0.77, "r²SCAN": -0.45}, "distance_between_the_minima_u½Å": {"HSE06": 2.75, "DD-r²SCAN": 3.22, "HISS": 3.07, "r²SCAN": 2.57}, "longest_move_of_an_atom_Å": {"HSE06": 0.15, "DD-r²SCAN": 0.19, "HISS": 0.17, "r²SCAN": 0.15}, "part_of_each_relaxation_energy_from_ions_beyond_the_cell_eV": 0.33, "states": [{"charge": 2, "net_spin_μB": 1, "structure_in_HSE06": "One C lies between the sites, with 1 N at 1.25 Å, 3 Si at 2.13 to 2.58 Å and 3 O at 2.58 to 2.73 Å. One N lies 0.60 Å from a 2-fold site of O, with 1 C at 1.25 Å and 2 Si at 1.90 to 1.98 Å. A 2-fold site of O is empty, 1.59 Å from the C and 2.81 Å from the N. Those two atoms are 1.25 Å apart.", "relaxation_is_a_rough_one_from_an_extended_curve_in": "HSE06 and r²SCAN", "relaxation_energy_eV": {"HSE06": 1.37, "DD-r²SCAN": 1.68, "HISS": 1.59, "r²SCAN": 1.15}, "phonon_energy_meV": {"HSE06": 34, "DD-r²SCAN": 32, "HISS": 33, "r²SCAN": 33}, "Huang_Rhys_factor": {"HSE06": 33.0, "DD-r²SCAN": 45.0, "HISS": 41.0, "r²SCAN": 28.0}}, {"charge": 1, "net_spin_μB": 0, "structure_in_HSE06": "One C lies between the sites, with 1 N at 1.32 Å and 2 Si at 1.95 to 1.97 Å. One N lies 0.66 Å from a 2-fold site of O, with 1 C at 1.32 Å and 2 Si at 1.84 to 1.90 Å. A 2-fold site of O is empty, 1.46 Å from the C and 2.75 Å from the N. Those two atoms are 1.32 Å apart.", "relaxation_energy_eV": {"HSE06": 1.67, "DD-r²SCAN": 1.97, "HISS": 1.89, "r²SCAN": 1.52}, "phonon_energy_meV": {"HSE06": 41, "DD-r²SCAN": 39, "HISS": 40, "r²SCAN": 41}, "Huang_Rhys_factor": {"HSE06": 36.0, "DD-r²SCAN": 45.0, "HISS": 42.0, "r²SCAN": 32.0}}], "electron_capture": {"reaction": "C_O–N_O(+2) + e⁻ → C_O–N_O(+1)", "centre": "attractive", "energy_released_eV": {"HSE06": 7.6, "DD-r²SCAN": 8.74, "HISS": 8.21, "r²SCAN": 7.05}, "barrier_on_the_curves_eV": {"HSE06": "over 2.5", "DD-r²SCAN": "over 2.5", "HISS": "over 2.5", "r²SCAN": "over 2.5"}, "Marcus's_barrier_eV": {"HSE06": "over 2.5", "DD-r²SCAN": "over 2.5", "HISS": "over 2.5", "r²SCAN": "over 2.5"}, "emitted_light_eV": {"HSE06": 5.93, "DD-r²SCAN": 6.77, "HISS": 6.31, "r²SCAN": 5.54}, "its_width_at_0_K_eV": {"HSE06": 0.72, "DD-r²SCAN": 0.74, "HISS": 0.74, "r²SCAN": 0.71}, "absorbed_light_that_frees_the_carrier_eV": {"DD-r²SCAN": 10.42}, "doubts_on_the_cross_section": "In HSE06 the capture releases over three times its relaxation energy, where one vibration gives far too little, and other routes usually take over. An attractive centre often captures much faster through its hydrogen-like states.", "direct_multiphonon_cross_section_at_300_K_cm²": {"HSE06": "under 1e-24", "DD-r²SCAN": "under 1e-24", "HISS": "under 1e-24", "r²SCAN": "under 1e-24"}, "in_HSE06": {"coupling_eV_per_u½Å": 0.012, "coupling_taken_at": "C_O–N_O(+2)", "Sommerfeld_factor_at_300_K": 51.0}}, "hole_capture": {"reaction": "C_O–N_O(+1) + h⁺ → C_O–N_O(+2)", "centre": "repulsive", "energy_released_eV": {"HSE06": 0.22, "DD-r²SCAN": 1.84, "HISS": 0.77, "r²SCAN": -0.45}, "barrier_on_the_curves_eV": {"DD-r²SCAN": 0.0}, "Marcus's_barrier_eV": {"HSE06": 0.28, "DD-r²SCAN": 0.0, "HISS": 0.14, "r²SCAN": 0.59}, "emitted_light_eV": {"DD-r²SCAN": 0.16}, "absorbed_light_that_frees_the_carrier_eV": {"HSE06": 1.89, "DD-r²SCAN": 3.81, "HISS": 2.66, "r²SCAN": 1.07}, "doubts_on_the_cross_section": "A point charge overstates the repulsion of so heavy or weakly screened a carrier.", "direct_multiphonon_cross_section_at_300_K_cm²": {"HSE06": "under 1e-24", "DD-r²SCAN": 1.2e-24, "HISS": "under 1e-24", "r²SCAN": "under 1e-24"}, "in_HSE06": {"coupling_eV_per_u½Å": 0.0089, "coupling_taken_at": "C_O–N_O(+2)", "Sommerfeld_factor_at_300_K": 4.2e-10}}, "agreement_between_methods": {"the_level_lies": {"in the gap's lower half": "HSE06, DD-r²SCAN and HISS", "outside the gap": "r²SCAN"}, "the_lower_barrier_on_the_curves_is": {"the hole's": "HSE06, DD-r²SCAN, HISS and r²SCAN"}, "the_electron's_capture_is": {"inverted": "HSE06, DD-r²SCAN, HISS and r²SCAN"}, "the_hole's_capture_is": {"not inverted": "HSE06, HISS and r²SCAN", "inverted": "DD-r²SCAN"}, "range_of_λ_among_the_hybrids_as_percent_of_its_mean": 18}, "atoms_in_HSE06": {"orbital_that_takes_the_carrier": "By Löwdin's projections at x = 0.5 and one k-point, which can make like atoms differ, it has 37% on C1 (mostly p), 13% on N1 (mostly p), 8% on O2 (mostly p), 8% on Si4 (mostly p), 6% on O3 (mostly p) and 5% on Si2 (mostly s), and 1% on the half of the atoms that is furthest from the defect.", "bonds_and_near_distances_that_change_most_Å_from_+2_to_+1": ["Si4–C1 2.154 → 1.966", "Si2–C1 2.133 → 1.947", "Si3–N1 1.979 → 1.895", "C1–N1 1.251 → 1.322", "Si1–N1 1.903 → 1.839", "Si2–O1 1.588 → 1.623"], "columns": "atom | place at x = 0, in Å from the defect's middle | move to x = 1, in Å | moments at x = 0 and 1, in μB | Bader charges likewise", "nearest_atoms": ["C1 | -0.12 -0.09 -0.08 | 0.11 0.02 -0.04 | 0.35 0.00 | 0.15 -0.49", "N1 | -1.14 -0.48 0.54 | 0.06 0.01 0.01 | 0.12 0.00 | -1.73 -1.77", "Si1 | -0.56 -1.24 2.19 | -0.01 0.00 -0.05 | 0.04 0.00 | 3.30 3.29", "Si2 | -0.08 1.25 -1.74 | -0.03 -0.09 0.11 | 0.08 0.00 | 3.25 3.25", "Si3 | -3.04 -0.70 0.05 | 0.14 0.07 0.01 | 0.03 0.00 | 3.30 3.30", "Si4 | 1.66 -1.19 0.41 | -0.09 0.08 0.00 | 0.11 0.00 | 3.22 3.23", "O1 | 1.25 1.75 -2.46 | -0.02 -0.04 0.10 | 0.00 0.00 | -1.66 -1.67", "O2 | -0.88 0.15 -2.53 | -0.05 0.08 -0.10 | 0.07 0.00 | -1.63 -1.67", "O3 | -0.86 2.38 -0.97 | -0.04 0.03 -0.05 | 0.05 0.00 | -1.64 -1.67"]}, "curves_in_HSE06": {"columns": "x | Q in u½Å | the cell's energy in eV above its own minimum, of C_O–N_O(+2) | of C_O–N_O(+1). Brackets mark a point that the curve leaves out, as one charge's electrons are changing their state there or before it, and a dash one that wasn't obtained.", "points": ["-1.59 | -4.36 | 2.601 | 7.726", "-1.16 | -3.20 | 1.399 | 5.607", "-0.76 | -2.09 | 0.598 | 3.847", "-0.37 | -1.01 | 0.139 | 2.407", "0.00 | 0.00 | 0.000 | 1.337", "0.25 | 0.69 | 0.066 | 0.772", "0.50 | 1.37 | 0.261 | 0.352", "0.75 | 2.06 | 0.580 | 0.090", "1.00 | 2.75 | (0.957) | 0.000", "1.31 | 3.61 | (1.261) | 0.150", "1.62 | 4.45 | – | 0.612", "1.93 | 5.30 | – | 1.411", "2.25 | 6.17 | – | 2.610"]}, "host_crystal": {"primitive_cell_Å": ["4.9192 0.0000 0.0000", "-2.4596 4.2602 0.0000", "0.0000 0.0000 5.4160"], "supercell_matrix": [[-2, 1, 0], [-2, -3, 0], [2, 1, 2]], "nearest_image_Å": 13, "means_over_directions_in_r²SCAN": {"optical_permittivity": 2.4, "static_permittivity": 4.5, "mean_longitudinal_optical_phonon_meV": 124}, "masses_of_one_band_and_valley_in_HSE06": {"electron": {"density_of_states": 0.49, "harmonic_mean": 0.49}, "hole": {"density_of_states": 4.2, "harmonic_mean": 3.0}}}, "notes_on_the_results": {"notes_with_values_in_HSE06_unless_they_name_another_method": ["This C_O–N_O(+2) lies 0.16 eV above the lowest that was found at that charge, and so is metastable. The level between the two charges' lowest states is at 0.38 eV from the valence band's edge.", "In C_O–N_O(+2), C has left its site.", "C_O–N_O(+2) is never the lowest charge (a negative U), by at least 0.75 eV: +3 and +1 are equal at 1.13 eV from the valence band's edge.", "In C_O–N_O(+1), C has left its site.", "In r²SCAN the level lies outside the gap, so one of the two charges would give up its carrier to a band.", "A level that involves a strongly relaxed state can depend on the cell. "]}, "run_times": ["HSE06 relaxation and search for lower electronic states in our DFT code, 4 runs (144 atoms): 19 to 24 s each on one H100.", "HSE06 in our DFT code: both charges' relaxations, the points of both curves, and the searches for lower electronic states (144 atoms): 126 s on one H100.", "HSE06 relaxation of the perfect supercell, and band edges in the primitive cell, in our DFT code (144 atoms): 15 s on one H200.", "HSE06 electron–phonon couplings with the band edges in our DFT code (144 atoms): 101 s on one H100.", "DD-r²SCAN in our DFT code: both charges' relaxations, the points of both curves, and the searches for lower electronic states (144 atoms): 171 s on one H100.", "DD-r²SCAN relaxation of the perfect supercell, and band edges in the primitive cell, in our DFT code (144 atoms): 14 s on one H200.", "HISS in our DFT code: both charges' relaxations, the points of both curves, and the searches for lower electronic states (144 atoms): 268 s on one H100.", "HISS relaxation of the perfect supercell, and band edges in the primitive cell, in our DFT code (144 atoms): 24 s on one H200.", "r²SCAN in our DFT code: both charges' relaxations, the points of both curves, and the searches for lower electronic states (144 atoms): 588 s on 32 vCPUs (AMD EPYC 9755).", "r²SCAN relaxation of the perfect supercell, and band edges in the primitive cell, in our DFT code (144 atoms): 10 s on 32 vCPUs (AMD EPYC)."]}